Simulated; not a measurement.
{"formula": "Na2CuAs", "space_group": "Cmcm", "property": "band gap under pressure", "method": {"name": "r²SCAN, from cells of slightly less and more volume with the shape and atoms relaxed, at 0 K", "program": "dft", "known_error": "In our tests of r²SCAN on nine mostly stiff crystals without moments, the gap's dE/d ln V was on average 1.0 eV from the measured one and its dE/dP 7 meV per GPa, though a soft crystal's error per GPa can be many times that."}, "caution": "Some of these results are doubtful; see the notes after them.", "structure": {"cell": {"a": 8.806, "b": 7.154, "c": 5.255}, "sites": [["Na", "8g", 0.1741, 0.3545, 0.25], ["Cu", "4a", 0, 0, 0], ["As", "4c", 0, 0.7324, 0.25]], "relaxed_in": "r²SCAN", "starting_structure": "a calculated one from the Materials Project"}, "values": {"gap_slope_with_pressure_meV_per_GPa": -19.1, "gap_slope_with_log_volume_eV": 0.65, "least_direct_gap_slope_with_log_volume_eV": 0.1, "hydrostatic_bulk_modulus_GPa": 33.9}, "ground_state": {"method": "r²SCAN", "program": "dft", "energy_above_hull_meV_per_atom": 0, "band_gap_eV": 0.86, "magnetic_order": "none"}, "notes_on_the_results": {"notes": ["With 2% less and more volume (steps of 0.02 in ln V), and the shape and atoms relaxed, the pressure changes by +0.71 and −0.64 GPa, which is a bulk modulus of 33.9 GPa. Each 1% of volume changes a by 0.41%, b by 0.28% and c by 0.32%.", "The r²SCAN gap changes by −14 meV when squeezed and by +12 meV when stretched, so dE/d ln V is 0.65 eV and dE/dP is −19.1 meV per GPa.", "The least direct gap changes by −3 meV when squeezed and by +2 meV when stretched, so its dE/d ln V is 0.10 eV and its dE/dP is −3.0 meV per GPa.", "A slope of under 1 eV in the volume is within the method's error, so even its sign is unsure.", "The remaining notes are on the crystal's structure and ground state.", "At its size, the gap in r²SCAN is typically 20 to 40% too narrow, by our tests, and can be under half the real one."]}, "run_times": {"this_property": ["r²SCAN relaxation in a fixed cell, 6 runs (8 atoms, 240 k-points): from 5 s (1 step) to 10 s (3 steps) on 16 vCPUs (AMD EPYC), summing to 46 s.", "r²SCAN single point with band energies, 3 runs (8 atoms, 144 k-points, bands at 49 k-points): 10 to 11 s each on 4 vCPUs (AMD EPYC), summing to 31 s.", "Together these used 14 vCPU-minutes."]}}